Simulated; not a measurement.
{"formula": "CuCr2S4", "space_group": "Pnma", "property": "relaxed structure and formation energy", "method": {"name": "r²SCAN", "program": "dft", "known_error": "On magnetic metals in our tests, it missed measured formation enthalpies by 0.08 eV per atom and volumes by 2% on average. Its competing phases and elements may have used any of our builds. Put on one zero, their energies agreed within 0.13 meV per atom in nine of ten, but about one magnetic run in fifty ended in another state."}, "notes": ["A learned potential took the relaxation's first steps, and DFT finished it. No distortion of lower symmetry was looked for, except any that an order of spins or orbitals brings, so the crystal may be unstable against one.", "The hull is built from a list of measured and predicted phases of these elements, in the same method. Most of those were relaxed by a learned potential and then loosely by DFT, which in a few left the potential's cell as it was.", "In our tests the cohesive energies of 22 transition metals missed by 0.4 eV per atom on average, and a compound carries its elements' errors in proportion.", "The states at the Fermi level are averaged over about 0.1 eV.", "A label such as Cr1 counts that element's sites, in the structure's order.", "The formation energy is relative to fcc Cu, antiferromagnetic bcc Cr and orthorhombic S₈.", "Without a U, r²SCAN can turn an insulating sulfide or selenide with moments into a metal, as r²SCAN did GaV₄S₈ in our tests, though most such metals had no gap in HSE06 either.", "r²SCAN can give a metal moments that are too large, or that the real one lacks, and can choose the wrong order."], "values": {"formation_energy_eV_per_atom": -0.787, "energy_above_hull_meV_per_atom": 103, "cohesive_energy_eV_per_atom": 4.03, "band_gap_eV": 0.0, "states_at_fermi_level_per_eV_per_atom": 0.52, "unenhanced_sommerfeld_coefficient_mJ_per_K2_per_mol_of_atoms": 1.24, "density_g_per_cm3": 4.14, "volume_Å3_per_atom": 16.95, "magnetic_order": "ferromagnetic", "kind_of_order_is_decided_in_this_method": true, "net_moment_μB_per_formula_unit": 5.0, "dimensions_of_bonding": 3, "is_polar": false, "nearest_neighbours_Å": {"Cu–S": 2.18, "Cr–S": 2.34}, "neighbours": {"Cu": "4 S (1 at 2.18 and 3 at 2.25 Å) [CuS₄ tetrahedron, angles 100 to 118°]", "Cr1": "6 S (2 at 2.34, 2 at 2.42 and 2 at 2.43 Å) [CrS₆ octahedron, angles 84 to 96°]", "Cr2": "6 S (2 at 2.39, 2 at 2.44 and 2 at 2.45 Å) [CrS₆ octahedron, angles 83 to 96°]", "S1": "1 Cu at 2.18 Å and 3 Cr (2 at 2.34 and 1 at 2.39 Å)", "S2": "1 Cu at 2.25 Å and 3 Cr (1 at 2.39 and 2 at 2.42 Å)", "S3": "1 Cu at 2.25 Å and 3 Cr (1 at 2.43, 1 at 2.44 and 1 at 2.45 Å)"}, "shortest_distances_of_other_pairs_Å": {"Cu–Cr": 3.12, "Cr–Cr": 3.46}, "lowest_mixture_of_other_formulas": [{"formula": "Cr2S3", "space_group": "R-3", "share_of_atoms": 0.714, "formation_energy_eV_per_atom": -1.044, "structure_is_from": "the Materials Project"}, {"formula": "CuS", "space_group": "R-3m", "share_of_atoms": 0.286, "formation_energy_eV_per_atom": -0.293, "structure_is_from": "our own calculations"}], "energy_above_that_mixture_meV_per_atom": 42}, "measured": ["Measured on CuCr2S4 (spinel, Fd-3m): band gap 0 eV (metallic, no gap).", "Measured on CuCr2S4 (spinel, Fd-3m): saturation moment per atom 0.654 μB (4 K).", "Measured on CuCr2S4 (spinel, Fd-3m): saturation moment per atom 0.71 μB (approximate value).", "Measured on CuCr2S4 (Fd-3m): saturation moment per atom 0.6571 μB (polycrystal, 4.2 K, pendulum magnetometer).", "Measured on Cr2CuS4 (Fd-3m): volume 16.86 Å³/atom (diffraction)."], "structure": {"cell": {"a": 12.001, "b": 6.916, "c": 5.718}, "sites": [["Cu", "4c", 0.0909, 0.25, 0.4144], ["Cr", "4a", 0, 0, 0], ["Cr", "4c", 0.2617, 0.25, 0.0028], ["S", "4c", 0.0888, 0.25, 0.7957], ["S", "4c", 0.421, 0.25, 0.2538], ["S", "8d", 0.1697, 0.5027, 0.231]], "relaxed_in": "r²SCAN", "before_relaxation": {"source": "a calculated one from the Alexandria database", "space_group": "Pnma", "cell": {"a": 12.006, "b": 6.936, "c": 5.642}, "sites": [["Cu", "4c", 0.0909, 0.25, 0.4044], ["Cr", "4a", 0, 0, 0], ["Cr", "4c", 0.2589, 0.25, 0.0119], ["S", "4c", 0.089, 0.25, 0.7946], ["S", "4c", 0.4182, 0.25, 0.2584], ["S", "8d", 0.1703, 0.5076, 0.2311]]}}, "notes_on_the_results": {"notes": ["Through its 4 S, Cu shares edges with 3 Cr, and corners with 6 Cr. Through its 6 S, Cr1 shares edges with 2 Cu and 4 Cr, and corners with 2 Cu and 4 Cr (Cr–S–Cr 129 to 131°). Through its 6 S, Cr2 shares edges with 1 Cu and 2 Cr, and corners with 4 Cu and 8 Cr (Cr–S–Cr 129 to 133°).", "The crystal lies 103 meV per atom above another structure of this formula, a measured one (COD 9012141) in space group Fd-3m. That structure has a formation energy of −0.890 eV per atom and 17.0 Å³ per atom, and is listed with 14 atoms in its primitive cell. On its own mesh of k-points, that structure's gap is zero in r²SCAN (a full calculation may find another magnetic order, and a gap that differs by about 1 eV).", "The CuS in the mixture lies 8 meV per atom below a measured form, which is in space group P6_3/mmc (COD 9009723)."]}, "run_times": {"relaxation_and_ground_state": ["The learned potential PET-OMat, first guess at the structure, which DFT may not use (28 atoms): 11 s on 4 vCPUs (AMD EPYC).", "r²SCAN single point (28 atoms, 24 k-points, spin-polarised): 42 s on 4 vCPUs (Intel Xeon).", "r²SCAN single point, 22 runs: from 8 s (28 atoms, 90 k-points, spin-polarised, light settings) to 95 s (56 atoms, 45 k-points, spin-polarised, light settings) on 16 vCPUs, summing to 14 min.", "r²SCAN relaxation, 4 runs (spin-polarised): from 67 s (28 atoms, 80 k-points, 6 steps) to 5.0 min (56 atoms, 40 k-points, 10 steps) on 16 vCPUs, summing to 12 min.", "r²SCAN single point with band energies, 2 runs (28 atoms, 180 k-points, spin-polarised): 21 s (bands at 15 k-points) and 1.9 min (bands at 110 k-points) on 16 vCPUs.", "Together these used 7.4 vCPU-hours."]}}